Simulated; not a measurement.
{"formula": "YMg2Pd5", "space_group": "I4/mmm", "property": "plasma frequency and Fermi velocity", "method": {"name": "r²SCAN", "program": "The DFT code and BoltzTraP2 26.3.1", "known_error": "In our tests on 28 metals, its plasma frequencies missed the measured ones by 13% in the median and were mostly too high, most of all in the magnets Fe and FeSn, at 1.7 and 2.6 times the measured."}, "notes": ["BoltzTraP2 interpolated the bands from 161 irreducible k-points. The sums over the Fermi surface are at 300 K, without spin–orbit coupling. The plasma frequency is Drude's, unscreened. All electrons are taken to have one mean free path λ, which isn't calculated. Correlations that make electrons heavier are left out."], "structure": {"cell": {"a": 4.199, "c": 14.925}, "sites": [["Y", "2a", 0, 0, 0], ["Mg", "4e", 0, 0, 0.2519], ["Pd", "2b", 0, 0, 0.5], ["Pd", "8g", 0, 0.5, 0.1358]], "relaxed_in": "r²SCAN", "starting_structure": "a calculated one from the Alexandria database"}, "values": {"plasma_frequency_eV": 4.46, "rms_fermi_velocity_1e5_m_per_s": 6.68, "resistivity_times_mean_free_path_1e-16_ohm_m2": 17.1, "lowest_plasma_frequency_eV": 4.26, "highest_plasma_frequency_eV": 4.83, "resistivity_times_mean_free_path_along_best_axis_1e-16_ohm_m2": 15.5, "resistivity_times_mean_free_path_along_worst_axis_1e-16_ohm_m2": 18.0}, "ground_state": {"method": "r²SCAN", "program": "dft", "energy_above_hull_meV_per_atom": 24, "magnetic_order": "none"}, "notes_on_the_results": {"notes": ["The plasma frequency is 4.26 eV in the ab plane and 4.83 along c, with a root mean square of 4.46. On their own k-mesh, these sums have 0.28 states per eV and atom at the Fermi level.", "The resistivity times λ is 18.0 × 10⁻¹⁶ Ω m² in the ab plane and 15.5 along c, with a harmonic mean of 17.1."]}, "run_times": {"this_property": ["r²SCAN single point with band energies, 2 runs (8 atoms, 400 k-points): 16 s (bands at 65 k-points) and 20 s (bands at 161 k-points) on 4 vCPUs (AMD EPYC).", "r²SCAN single point with band energies (8 atoms, 400 k-points, bands at 320 k-points): 13 s on 16 vCPUs (Intel Xeon).", "BoltzTraP2, band interpolation and Boltzmann transport, 2 runs (8 atoms, 4 bands): 9 s (65 irreducible k-points) and 9 s (161 irreducible k-points) on 4 vCPUs (Intel Xeon).", "Together these used 7.1 vCPU-minutes."]}}